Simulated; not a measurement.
{"formula": "CaPbHgO4", "space_group": "P2/m", "property": "spin–orbit splittings at the band edges", "method": {"name": "r²SCAN with spin–orbit coupling", "program": "dft", "known_error": "In our tests on 11 semiconductors with no atom heavier than tellurium, r²SCAN's split-off energies were typically 5% under the measured ones (in Carrier and Wei, arXiv:cond-mat/0403409), while its gaps are usually too narrow, and its spin splittings have had only one test against measurement (Sakano et al., arXiv:1205.3005)."}, "notes": ["The bands, and so the gap, were made self-consistent with spin–orbit coupling, with no atom moved.", "The crystal has an inversion, which with time reversal keeps every level twofold, so no band's spins are split.", "Coordinates of k are in the reciprocal axes of the conventional cell."], "caution": "Some of these results are doubtful; see the notes after them.", "structure": {"cell": {"a": 5.778, "b": 3.385, "c": 10.013, "beta": 90.55}, "sites": [["Ca", "2m", 0.0643, 0, 0.6817], ["Pb", "1b", 0, 0.5, 0], ["Pb", "1h", 0.5, 0.5, 0.5], ["Hg", "2m", 0.437, 0, 0.1775], ["O", "2m", 0.2291, 0, 0.9465], ["O", "2m", 0.2553, 0, 0.4617], ["O", "2n", 0.1431, 0.5, 0.1981], ["O", "2n", 0.3521, 0.5, 0.6963]], "relaxed_in": "r²SCAN", "starting_structure": "a calculated one, made by putting other elements into a structure from the Materials Project or the Crystallography Open Database and relaxing it with the learned potential PET-OMat"}, "values": {"r²SCAN_gap_without_the_coupling_eV": 0.66, "r²SCAN_gap_with_the_coupling_eV": 0.6, "valence_top_at": "zone-boundary point k = (0.5, 0.5, −0.5)", "conduction_bottom_at": "Γ", "valence_spin_splitting_meV": 0, "valence_spin_splitting_coefficient_α_eV_Å": 0, "conduction_spin_splitting_meV": 0, "conduction_spin_splitting_coefficient_α_eV_Å": 0}, "ground_state": {"method": "r²SCAN", "program": "dft", "energy_above_hull_meV_per_atom": 37, "magnetic_order": "none"}, "notes_on_the_results": {"notes": ["In so narrow a gap the coupling may have inverted the bands, which this calculation doesn't check.", "Without the coupling, neither edge is a threefold level that lies clear of the other bands, so no split-off energy is given.", "The remaining notes are on the crystal's structure and ground state.", "At its size, the gap in r²SCAN is typically 20 to 40% too narrow, by our tests, and can be under half the real one."]}, "run_times": {"this_property": ["r²SCAN+SOC single point with band energies (14 atoms, 72 k-points, with a search for the band edges over many further k-points): 11 s on 16 vCPUs (AMD EPYC)."]}}